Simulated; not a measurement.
{"formula": "Ba2Mg6Al3", "space_group": "P-62m", "property": "electric field gradients and quadrupole couplings", "method": {"name": "r²SCAN", "program": "dft", "known_error": "In our tests on 74 crystals, 83 quadrupole couplings of various elements lay typically 10% from the measured ones, and within 25% four times in five, though small ones can be far off."}, "notes": ["The gradients are for atoms at rest. Vzz is the tensor's principal value of largest size. A coupling is the size of eQVzz/h, for the isotope's tabulated quadrupole moment Q (Stone, IAEA, INDC(NDS)-0833, 2021). A site's number counts its element's sites in the structure's order."], "caution": "Some of these results are doubtful; see the notes after them.", "structure": {"cell": {"a": 8.775, "c": 4.778}, "sites": [["Ba", "2c", "1/3", "2/3", 0], ["Mg", "3f", 0.2015, 0, 0], ["Mg", "3g", 0.715, 0, 0.5], ["Al", "3g", 0.3708, 0, 0.5]], "relaxed_in": "r²SCAN", "starting_structure": "a calculated one from the Alexandria database"}, "values": {"sites": {"Ba": {"Vzz_1e21_V_per_m2": -1.01, "asymmetry": 0.0, "isotope": "137Ba", "quadrupole_coupling_size_MHz": 5.78, "highest_NQR_line_MHz": 2.89}, "Mg1": {"Vzz_1e21_V_per_m2": -1.0, "asymmetry": 0.86, "isotope": "25Mg", "quadrupole_coupling_size_MHz": 4.83, "highest_NQR_line_MHz": 1.31}, "Mg2": {"Vzz_1e21_V_per_m2": -1.61, "asymmetry": 0.38, "isotope": "25Mg", "quadrupole_coupling_size_MHz": 7.76, "highest_NQR_line_MHz": 2.27}, "Al": {"Vzz_1e21_V_per_m2": -0.82, "asymmetry": 0.2, "Vzz_axis": "along c", "isotope": "27Al", "quadrupole_coupling_size_MHz": 2.92, "highest_NQR_line_MHz": 0.868}}}, "ground_state": {"method": "r²SCAN", "program": "dft", "energy_above_hull_meV_per_atom": 99, "magnetic_order": "none"}, "notes_on_the_results": {"notes": ["At Al, a coarser mesh of k-points changes the gradient by 13%.", "By Löwdin's projections, Al's p orbital along the axis of Vzz holds 1.06 electrons, and the two across it 1.04 each on average. These counts move charge from anions to cations, so they compare only between sites with like neighbours, and to about 0.03 electron. In our tests an imbalance of under 0.2 electron followed the gradient poorly.", "At Ba, Mg1 and Mg2, a coarser mesh of k-points may change the gradient by up to a quarter, or by 0.04 × 10²¹ V/m² where it is small.", "Where the asymmetry is near 1, Vzz's sign and axis say little."]}, "run_times": {"this_property": ["r²SCAN single point with electric field gradients (11 atoms, 832 k-points): 16 s on 16 vCPUs (Intel Xeon).", "r²SCAN single point with electric field gradients (11 atoms, 396 k-points): 40 s on 4 vCPUs (Intel Xeon).", "r²SCAN single point (11 atoms, 396 k-points): 52 s on 4 vCPUs (Intel Xeon).", "Together these used 10 vCPU-minutes."]}}